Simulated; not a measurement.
{"formula": "Tl2C2O4", "space_group": "P2_1/c", "property": "phonon spectrum", "method": {"name": "harmonic phonons by finite displacements in r²SCAN+rVV10", "program": "The DFT code for the forces and phonopy 4.13 for the interpolation, with our own scripts for the force constants and sums", "known_error": "In our tests of r²SCAN on insulators without moments, the highest optical frequency at Γ, without any longitudinal shift, was typically 1.3% from the measured one (91 crystals) and the entropy at 298 K 1.2% (62), with nine in ten within about 6 and 4%, but one soft polar mode was 30% too low."}, "notes": ["The force constants are from frozen waves at 8 distinct wavevectors, on a superlattice that is at least 11 Å across.", "The LO–TO splitting is from Born charges and ε∞ found by perturbation theory with r²SCAN.", "The optical frequencies at Γ are without the shift of the longitudinal modes.", "The sums over the modes are given whether or not the crystal survives to each temperature, and leave out anharmonicity and thermal expansion.", "An instability between the calculated wavevectors could be missed, as could a weak one to a uniform strain.", "The Debye temperature is that of a Debye spectrum with the same mean frequency, and can lie far from the usual one, which rests on the sound waves.", "The dispersion's lines are in the reciprocal axes of the conventional cell, and run from Γ up to the wave that doubles the primitive cell. A point with * is interpolated, which is least sure for the lowest branches, and can make a real mode imaginary. At ζ = 0 the longitudinal modes have their shift for that direction.", "Wavevectors q are in the reciprocal axes of the conventional cell.", "The vibrations are calculated without spin–orbit coupling, which can shift them with such heavy atoms.", "The remaining notes are on the crystal's structure and ground state.", "The gap in r²SCAN+rVV10 is typically 20 to 30% too narrow, by our tests."], "caution": "Some of these results are doubtful; see the notes after them.", "structure": {"cell": {"a": 6.634, "b": 5.704, "c": 6.51, "beta": 98.07}, "sites": [["Tl", "4e", 0.1817, 0.0633, 0.3252], ["C", "4e", 0.43, 0.598, 0.4457], ["O", "4e", 0.2416, 0.5788, 0.4473], ["O", "4e", 0.4849, 0.2354, 0.6359]], "relaxed_in": "r²SCAN+rVV10", "starting_structure": "a measured one from the Crystallography Open Database"}, "values": {"has_imaginary_modes": false, "highest_frequency_cm-1": 1645, "optical_frequencies_at_gamma_cm-1": [39, 43, 46, 49, 50, 54, 56, 69, 73, 93, 94, 102, 121, 124, 125, 127, 147, 148, 151, 155, 163, 185, 198, 336, 342, 461, 466, 515, 521, 575, 576, 754, 760, 855, 858, 881, 882, 1323, 1323, 1427, 1430, 1561, 1574, 1582, 1587], "highest_longitudinal_frequency_at_gamma_cm-1": 1645, "frequencies_at_zone_boundary_cm-1": {"q = (1/2, 0, 0)": [19, 30, 36, 38, 40, 42, 46, 56, 57, 59, 60, 74, 97, 99, 104, 118, 128, 128, 147, 148, 153, 153, 161, 178, 180, 201, 338, 344, 461, 466, 514, 523, 575, 577, 754, 763, 855, 858, 881, 883, 1324, 1324, 1428, 1430, 1564, 1578, 1592, 1635], "q = (1/2, 0, 1/2)": [21, 21, 35, 35, 36, 36, 50, 50, 61, 61, 72, 72, 108, 108, 111, 111, 121, 121, 136, 136, 153, 153, 168, 168, 202, 202, 339, 339, 465, 465, 521, 521, 575, 575, 758, 758, 856, 856, 882, 882, 1324, 1324, 1429, 1429, 1579, 1579, 1590, 1590], "q = (1/2, 1/2, 1/2)": [28, 28, 34, 34, 40, 40, 48, 48, 62, 62, 75, 75, 106, 106, 128, 128, 128, 128, 144, 144, 155, 155, 175, 175, 178, 178, 342, 342, 470, 470, 521, 521, 575, 575, 757, 757, 856, 856, 882, 882, 1325, 1325, 1429, 1429, 1575, 1575, 1581, 1581], "q = (0, 1/2, 0)": [28, 28, 39, 39, 45, 45, 49, 49, 61, 61, 68, 68, 104, 104, 116, 116, 139, 139, 144, 144, 152, 152, 168, 168, 187, 187, 343, 343, 469, 469, 522, 522, 575, 575, 759, 759, 856, 856, 882, 882, 1327, 1327, 1429, 1429, 1570, 1570, 1582, 1582], "q = (0, 0, 1/2)": [31, 31, 35, 35, 42, 42, 51, 51, 53, 53, 66, 66, 108, 108, 110, 110, 126, 126, 148, 148, 162, 162, 170, 170, 181, 181, 340, 340, 463, 463, 523, 523, 576, 576, 758, 758, 856, 856, 882, 882, 1324, 1324, 1429, 1429, 1570, 1570, 1584, 1584], "q = (1/2, 1/2, 0)": [31, 31, 39, 39, 43, 43, 51, 51, 59, 59, 70, 70, 111, 111, 118, 118, 136, 136, 150, 150, 156, 156, 164, 164, 177, 177, 343, 343, 468, 468, 521, 521, 575, 575, 757, 757, 856, 856, 882, 882, 1326, 1326, 1429, 1429, 1572, 1572, 1592, 1592], "q = (0, 1/2, 1/2)": [35, 35, 38, 38, 45, 45, 52, 52, 56, 56, 67, 67, 112, 112, 127, 127, 129, 129, 140, 140, 163, 163, 165, 165, 181, 181, 344, 344, 468, 468, 523, 523, 575, 575, 758, 758, 856, 856, 882, 882, 1325, 1325, 1429, 1429, 1574, 1574, 1576, 1576]}, "dispersion_cm-1": {"(ζ, 0, 0)": {"ζ = 0": [0, 0, 0, 39, 43, 46, 50, 50, 53, 55, 69, 73, 94, 96, 102, 123, 125, 127, 147, 148, 151, 155, 161, 183, 185, 198, 336, 346, 461, 466, 515, 521, 575, 576, 754, 764, 855, 857, 881, 882, 1323, 1325, 1427, 1430, 1561, 1582, 1587, 1638], "ζ = 1/4*": [12, 19, 27, 41, 42, 44, 45, 53, 53, 58, 69, 71, 96, 97, 104, 120, 127, 127, 144, 148, 152, 155, 163, 179, 181, 202, 337, 345, 461, 466, 514, 522, 575, 576, 754, 764, 855, 858, 881, 882, 1324, 1325, 1428, 1430, 1562, 1583, 1587, 1636], "ζ = 1/2": [19, 30, 36, 38, 40, 42, 46, 56, 57, 59, 60, 74, 97, 99, 104, 118, 128, 128, 147, 148, 153, 153, 161, 178, 180, 201, 338, 344, 461, 466, 514, 523, 575, 577, 754, 763, 855, 858, 881, 883, 1324, 1324, 1428, 1430, 1564, 1578, 1592, 1635]}, "(0, ζ, 0)": {"ζ = 0": [0, 0, 0, 39, 43, 46, 49, 50, 54, 55, 69, 73, 93, 102, 121, 121, 125, 127, 147, 148, 151, 155, 163, 168, 187, 198, 337, 342, 461, 466, 515, 528, 575, 576, 760, 764, 855, 857, 881, 882, 1323, 1332, 1427, 1430, 1574, 1582, 1583, 1587], "ζ = 1/4*": [14, 22, 34, 37, 43, 43, 48, 48, 54, 63, 69, 71, 97, 109, 112, 120, 135, 138, 139, 144, 149, 163, 163, 172, 179, 194, 339, 343, 465, 468, 517, 526, 575, 576, 759, 762, 855, 857, 881, 882, 1324, 1330, 1428, 1430, 1571, 1577, 1583, 1585], "ζ = 1/2": [28, 28, 39, 39, 45, 45, 49, 49, 61, 61, 68, 68, 104, 104, 116, 116, 139, 139, 144, 144, 152, 152, 168, 168, 187, 187, 343, 343, 469, 469, 522, 522, 575, 575, 759, 759, 856, 856, 882, 882, 1327, 1327, 1429, 1429, 1570, 1570, 1582, 1582]}, "(0, 0, ζ)": {"ζ = 0": [0, 0, 0, 39, 43, 46, 50, 52, 53, 55, 69, 73, 94, 102, 116, 123, 124, 125, 147, 148, 151, 152, 155, 178, 185, 198, 336, 344, 461, 466, 521, 526, 575, 576, 754, 762, 855, 857, 881, 882, 1323, 1326, 1427, 1430, 1561, 1582, 1582, 1587], "ζ = 1/4*": [17, 20, 27, 38, 41, 44, 50, 51, 52, 57, 68, 70, 98, 104, 117, 120, 122, 125, 146, 149, 155, 157, 159, 178, 181, 192, 337, 343, 462, 465, 522, 525, 575, 576, 755, 761, 855, 857, 881, 882, 1324, 1325, 1428, 1430, 1564, 1577, 1584, 1585], "ζ = 1/2": [31, 31, 35, 35, 42, 42, 51, 51, 53, 53, 66, 66, 108, 108, 110, 110, 126, 126, 148, 148, 162, 162, 170, 170, 181, 181, 340, 340, 463, 463, 523, 523, 576, 576, 758, 758, 856, 856, 882, 882, 1324, 1324, 1429, 1429, 1570, 1570, 1584, 1584]}}, "density_of_states": {"bin_width_cm-1": 100, "percent_of_modes": [26, 28, 0, 4, 4, 8, 0, 4, 8, 0, 0, 0, 0, 4, 4, 8, 1]}, "mean_frequency_cm-1": 484, "mean_frequency_by_element_cm-1": {"Tl": 53, "C": 945, "O": 468}, "debye_temperature_of_the_mean_frequency_K": 928, "widest_gap_cm-1": 440, "branch_groups": [{"branches": 12, "range_cm-1": [0, 75], "kinetic_energy_percent": {"Tl": 93}}, {"branches": 14, "range_cm-1": [92, 206], "kinetic_energy_percent": {"O": 81, "C": 13}}, {"branches": 2, "range_cm-1": [336, 347], "kinetic_energy_percent": {"O": 95}}, {"branches": 2, "range_cm-1": [461, 470], "kinetic_energy_percent": {"O": 91}}, {"branches": 2, "range_cm-1": [514, 528], "kinetic_energy_percent": {"C": 71, "O": 29}}, {"branches": 2, "range_cm-1": [574, 577], "kinetic_energy_percent": {"O": 83, "C": 17}}, {"branches": 2, "range_cm-1": [753, 766], "kinetic_energy_percent": {"O": 72, "C": 28}}, {"branches": 2, "range_cm-1": [855, 858], "kinetic_energy_percent": {"C": 88, "O": 12}}, {"branches": 2, "range_cm-1": [880, 883], "kinetic_energy_percent": {"O": 72, "C": 28}}, {"branches": 2, "range_cm-1": [1323, 1332], "kinetic_energy_percent": {"O": 55, "C": 45}}, {"branches": 2, "range_cm-1": [1427, 1430], "kinetic_energy_percent": {"C": 64, "O": 36}}, {"branches": 4, "range_cm-1": [1561, 1645], "kinetic_energy_percent": {"C": 73, "O": 27}}], "zero_point_energy_meV_per_atom": 89.9, "vibrational_free_energy_meV_per_atom": {"50 K": 89, "100 K": 84, "200 K": 66, "298 K": 40, "600 K": -70, "1000 K": -266}, "vibrational_entropy_J_per_K_mol_atoms": {"50 K": 6.0, "100 K": 12.6, "200 K": 21.7, "298 K": 28.0, "600 K": 41.3, "1000 K": 52.7}, "isochoric_heat_capacity_J_per_K_mol_atoms": {"50 K": 7.5, "100 K": 11.4, "200 K": 14.9, "298 K": 17.0, "600 K": 21.0, "1000 K": 23.1}, "isochoric_specific_heat_at_298_K_J_per_g_K": 0.274, "mean_on_site_force_constant_N_per_m": {"Tl": 44, "C": 830, "O": 387}, "rms_displacement_along_one_axis_at_298_K_Å": {"Tl": 0.152, "C": 0.134, "O": 0.158}, "rms_displacement_along_one_axis_at_0_K_Å": {"Tl": 0.044, "C": 0.059, "O": 0.072}, "rms_displacement_by_axis_at_298_K_Å": {"Tl": {"a": 0.145, "b": 0.153, "c": 0.157}, "C": {"a": 0.146, "b": 0.129, "c": 0.13}, "O": {"a": 0.157, "b": 0.154, "c": 0.166}}}, "ground_state": {"method": "r²SCAN+rVV10", "program": "dft", "energy_above_hull_meV_per_atom": 39, "magnetic_order": "none"}, "notes_on_the_results": {"notes": ["The zone's boundary is listed only where a wave doubles the cell. The softest mode there has 77% of its kinetic energy on Tl and 17% on O, and moves the atoms mostly along b.", "The displacements are rough, since they rest on long waves that slide layers, chains or molecules past one another."]}, "run_times": {"this_property": ["r²SCAN+rVV10 single point (16 atoms, 64 k-points): 15 s on 4 vCPUs (AMD EPYC).", "r²SCAN+rVV10 single point, 108 runs: from 5 s (16 atoms, 64 k-points) to 18 s (32 atoms, 32 k-points) on 16 vCPUs (AMD EPYC), summing to 21 min.", "r²SCAN DFPT permittivity and Born charges with their ground state (16 atoms, 36 k-points, further k-points of its own for the field's response): 13 s on 16 vCPUs (AMD EPYC).", "phonopy, phonon spectrum and thermal properties from given force constants (16 atoms): 4 s on 4 vCPUs (AMD EPYC).", "phonopy, phonon density of states from given force constants (16 atoms): 2 s on 4 vCPUs (AMD EPYC).", "phonopy, phonon dispersion from given force constants (16 atoms): 1 s on 4 vCPUs (AMD EPYC).", "Together these used 5.7 vCPU-hours."]}}